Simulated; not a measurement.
{"material": "ErAs on AlP(001)", "family": "semiconductors under one contact", "design": {"semiconductor": "AlP", "face": "(001)", "contact": "ErAs"}, "name": "ErAs on AlP(001)", "semiconductor": "AlP", "semiconductor_face": "(001)", "contact": "ErAs", "contact_structure": "rock salt", "contact_space_group": "Fm-3m", "spin": "none, so any magnetic order is left out", "terminating_element": null, "segregated_element": null, "method": "Periodic cells of alternating semiconductor and contact, each with two interfaces and its own orientation of the contact, which takes the strain. The learned potential PET-MAD chose each cell's endings and arrangement. Our DFT code then relaxed all but the semiconductor's middle in r²SCAN (PAW, 480 eV). A barrier joins r²SCAN's Fermi level to the bulk's HSE06 band edges through the electrostatic potential in that middle, with spin–orbit coupling in the valence edge. It and the interface energy are means of the cell's two interfaces. The interface energy is against the bulk semiconductor and the strained contact, whose strain energy is the learned potential's, at the chemical potentials given, which are in the middle of any range that is left free, and against the pure element for any added atoms. That with no reservoir has each cell at the potentials that favour it least, of those that the two crystals allow. A relaxation has settled once its forces are under 0.12 eV/Å and the next step promises under 0.03 eV, or once they are under 0.35 eV/Å and two steps have gained under 0.03 eV.", "check_against_measurements": {"summary": "The calculated electron barriers were compared with 84 published values, for cleanly laid metals and a few silicides on 16 semiconductors, and their difference between two semiconductors under one contact was 0.42 eV off (root mean square), or 0.38 eV without two partly finished cases. Diamond, SiC, GaN and ZnO were then set aside, as their barriers had been 0.6 to 1.2 eV off in separate checks of changing the contact, and on the other eleven it was 0.30 eV off, against 0.58 eV for predicting none, with barriers that were 0.16 eV too low on average, and nearly 0.4 eV on ZnS, ZnTe and CdTe. The difference between two contacts on one III–V crystal was worse than predicting none, and so was that between two nitrides or other such compounds on Si or Ge. On Ge, counting a later comparison, six of the seven contacts that were calculated under 0.35 eV measure 0.49 to 0.60. The ordered alloys, InAs, GaSb, AlSb, AlP, BP, BAs, BeTe, CdSe, the polar faces of CdS, compound contacts on any of these but Si and Ge, hole barriers, interface energies and the effect of changing the face are unchecked.", "properties": {"electron barrier": {"bar": "missed, with an error in a change of 0.42 eV, against a bar of 0.40 and 1.50 for predicting no change, once two partly finished cases are counted", "least_change_taken_as_resolved": "0.45 eV"}}, "failed": {"a barrier's change between two contacts on one III–V crystal": "an error in a change of 0.22 eV, against a bar of 0.40 and 0.17 for predicting no change", "a barrier's change between two nitrides or other such compounds on Si or Ge": "an error in a change of 0.36 eV, against a bar of 0.40 and 0.26 for predicting no change"}}, "notes": ["arsenic's chemical potential is against its layers as r²SCAN relaxed them, which lie much further apart than in grey arsenic", "the 4f electrons of Er are held in the core, as for a trivalent atom", "every interface is clean and at 0 K; the search lets the outer 3 to 4 Å of each crystal mix, which for a reactive metal can take up most or all of the contact, as that may be only 11 Å thick", "the search is short and can miss the lowest arrangement, and the barriers have no image lowering or band bending", "the k-mesh is shifted to leave out the zone's centre, so states at a band's very edge aren't sampled; a negative barrier means that the Fermi level lies in the band, and its size is rough", "VASP supplied the band edges' small steps from the k-mesh to the true extrema, and the spin–orbit shift", "the learned potential was given Y in place of Er"], "caution": "Some of these results are doubtful; see the notes after them.", "electron_barrier_eV": 0.49, "hole_barrier_eV": 1.77, "hse06_band_gap_eV": 2.26, "interface_energy_J_per_m2": 1.12, "interface_energy_with_no_reservoir_J_per_m2": 2.38, "values_are": "means over the cells", "cells_without_a_result": 0, "barrier_standard_error_eV": 0.15, "barrier_standard_error_is": "from the difference between a cell's two interfaces", "chemical_potentials_against_the_elements_eV": {"Al": -0.75, "P": -0.75, "Er": -1.8, "As": -1.8}, "cells": [{"contact_face": "(110)", "contact_strains_percent": [1.0, -4.7], "area_angstrom2": 89.8, "formula": "Al50As24Er28P55", "electron_barrier_eV": 0.4, "hole_barrier_eV": 1.86, "interface_energy_J_per_m2": 1.34, "rough_electron_barriers_at_the_semiconductors_upper_and_lower_faces_from_the_field_in_its_middle_eV": [0.96, -0.17], "k_mesh": [4, 2, 1], "largest_force_eV_per_angstrom": 0.067, "relaxation_settled": true, "thickest_mixed_layer_angstrom": 0.8, "contact_atoms": 52, "contact_atoms_over_3.6_angstrom_from_the_semiconductors": 32, "structure_from_the_learned_potential": {"lattice_angstrom": [[7.738, 0.0, 0.0], [0.0, 11.608, 0.0], [0.03, 5.306, 37.942]], "species": ["Er", "Er", "As", "As", "As", "As", "Er", "Er", "As", "As", "Er", "Er", "Er", "Er", "As", "As", "Al", "Al", "P", "P", "Er", "P", "P", "P", "P", "Al", "Al", "Al", "Al", "Al", "Al", "P", "P", "P", "P", "P", "P", "Al", "Al", "Al", "Al", "Al", "Al", "P", "P", "P", "P", "P", "P", "Al", "Al", "Al", "Al", "Al", "Al", "P", "P", "P", "P", "P", "P", "Al", "Al", "Al", "Al", "Al", "Al", "P", "P", "P", "P", "P", "P", "Al", "Al", "Al", "Al", "Al", "Al", "P", "P", "P", "P", "P", "P", "Al", "Al", "Al", "Al", "Al", "Al", "P", "P", "P", "P", "P", "P", "Al", "Al", "Al", "Al", "Al", "Al", "P", "P", "P", "P", "P", "P", "Al", "Al", "Al", "Al", "Al", "Al", "P", "P", "P", "P", "P", "P", "Er", "P", "Er", "Er", "Er", "Er", "As", "Er", "As", "As", "As", "Er", "Er", "Er", "Er", "Er", "As", "As", "As", "As", "Er", "Er", "Er", "Er", "As", "As", "As", "As", "Er", "Er", "Er", "Er", "As", "As", "As", "As"], "cartesian_positions_angstrom": [[3.869, 2.594, -15.003], [0.001, 2.596, -15.001], [-0.0, 5.478, -14.842], [3.871, 5.468, -14.831], [3.868, 11.293, -14.756], [-0.001, 11.292, -14.752], [3.868, 8.367, -14.78], [0.002, 8.373, -14.762], [1.93, 2.551, -12.817], [5.811, 2.552, -12.818], [1.914, 5.537, -12.808], [5.821, 5.536, -12.809], [5.802, 11.156, -12.722], [1.933, 11.155, -12.719], [5.837, 8.338, -12.61], [1.905, 8.338, -12.611], [3.872, 3.046, -11.471], [0.002, 3.056, -11.424], [7.739, 5.296, -10.572], [3.871, 5.312, -10.53], [3.87, 8.118, -10.708], [-0.001, 10.928, -10.423], [3.87, 10.935, -10.378], [-0.001, 1.462, -9.757], [3.868, 1.496, -9.739], [5.862, 5.639, -9.109], [1.878, 5.637, -9.109], [5.895, 10.058, -9.069], [1.842, 10.054, -9.07], [1.92, 1.855, -8.488], [5.815, 1.856, -8.489], [5.782, 7.807, -7.924], [1.962, 7.804, -7.925], [5.806, 3.941, -7.473], [1.935, 3.941, -7.473], [1.932, 11.517, -7.28], [5.802, 11.519, -7.278], [3.867, -0.022, -6.019], [3.87, 3.887, -6.105], [3.871, 7.766, -6.288], [-0.001, -0.018, -6.017], [0.001, 3.885, -6.102], [0.002, 7.768, -6.301], [3.869, 1.935, -4.788], [3.869, 5.804, -4.788], [3.869, 9.673, -4.788], [0.0, 1.935, -4.788], [0.0, 5.804, -4.788], [0.0, 9.673, -4.788], [5.804, 9.673, -3.42], [5.804, 1.935, -3.42], [5.804, 5.804, -3.42], [1.935, 9.673, -3.42], [1.935, 1.935, -3.42], [1.935, 5.804, -3.42], [5.804, 11.608, -2.052], [5.804, 3.869, -2.052], [5.804, 7.738, -2.052], [1.935, 11.608, -2.052], [1.935, 3.869, -2.052], [1.935, 7.738, -2.052], [0.0, 7.738, -0.684], [0.0, 0.0, -0.684], [0.0, 3.869, -0.684], [3.869, 7.738, -0.684], [3.869, 0.0, -0.684], [3.869, 3.869, -0.684], [0.0, 9.673, 0.684], [0.0, 1.935, 0.684], [0.0, 5.804, 0.684], [3.869, 9.673, 0.684], [3.869, 1.935, 0.684], [3.869, 5.804, 0.684], [1.935, 5.804, 2.052], [1.935, 9.673, 2.052], [1.935, 1.935, 2.052], [5.804, 5.804, 2.052], [5.804, 9.673, 2.052], [5.804, 1.935, 2.052], [1.935, 7.738, 3.42], [1.935, 11.608, 3.42], [1.935, 3.869, 3.42], [5.804, 7.738, 3.42], [5.804, 11.608, 3.42], [5.804, 3.869, 3.42], [3.869, 3.869, 4.788], [3.869, 7.738, 4.788], [3.869, 0.0, 4.788], [7.738, 3.869, 4.788], [7.738, 7.738, 4.788], [7.738, 0.0, 4.788], [3.855, 5.795, 6.145], [3.892, 9.695, 6.157], [3.854, 1.912, 6.192], [7.725, 5.795, 6.14], [7.753, 9.692, 6.145], [7.734, 1.933, 6.169], [5.792, 5.828, 7.496], [1.915, 5.816, 7.494], [1.949, 9.716, 7.515], [5.807, 1.821, 7.561], [1.907, 1.858, 7.575], [5.836, 9.778, 7.547], [5.785, 3.839, 8.854], [5.795, 7.78, 8.801], [1.925, 3.849, 8.877], [1.909, 7.759, 8.811], [6.11, 0.013, 9.027], [1.894, 11.572, 9.04], [4.034, 11.555, 9.934], [3.866, 4.059, 10.185], [7.716, 3.934, 10.181], [3.856, 7.836, 10.13], [7.712, 7.752, 10.16], [1.665, 10.746, 11.372], [7.721, 5.87, 11.501], [3.81, 9.748, 11.528], [3.87, 6.007, 11.595], [3.919, 2.06, 11.736], [7.65, 2.187, 11.961], [7.677, 9.285, 11.914], [5.955, 11.315, 12.495], [1.92, 1.337, 12.604], [1.915, 4.463, 12.755], [5.826, 4.458, 12.785], [0.03, 7.982, 14.479], [3.893, 7.922, 14.435], [3.958, 10.79, 14.676], [3.815, 1.964, 14.836], [3.876, 4.871, 14.811], [0.027, 4.958, 14.829], [0.019, 10.885, 14.759], [0.086, 2.052, 14.899], [1.964, 4.97, 16.844], [1.987, 10.778, 16.734], [5.821, 4.959, 16.834], [5.834, 10.793, 16.787], [5.815, 2.08, 16.87], [5.816, 7.871, 16.552], [1.977, 2.067, 16.923], [1.986, 7.882, 16.546], [0.019, 2.069, 18.972], [0.028, 7.883, 18.749], [3.91, 2.07, 18.985], [3.903, 7.882, 18.756], [3.894, 10.77, 18.904], [3.897, 4.992, 18.953], [0.047, 10.766, 18.897], [0.026, 4.99, 18.948], [5.834, 10.788, 20.962], [5.832, 4.974, 21.028], [1.97, 10.789, 20.969], [1.964, 4.973, 21.027], [1.963, 7.881, 20.893], [1.959, 2.081, 21.078], [5.837, 7.882, 20.893], [5.839, 2.08, 21.085]]}, "structure_relaxed_in_r2scan": {"lattice_angstrom": [[7.738, 0.0, 0.0], [0.0, 11.608, 0.0], [0.036, 5.299, 37.676]], "species": ["Er", "Er", "As", "As", "As", "As", "Er", "Er", "As", "As", "Er", "Er", "Er", "Er", "As", "As", "Al", "Al", "P", "P", "Er", "P", "P", "P", "P", "Al", "Al", "Al", "Al", "Al", "Al", "P", "P", "P", "P", "P", "P", "Al", "Al", "Al", "Al", "Al", "Al", "P", "P", "P", "P", "P", "P", "Al", "Al", "Al", "Al", "Al", "Al", "P", "P", "P", "P", "P", "P", "Al", "Al", "Al", "Al", "Al", "Al", "P", "P", "P", "P", "P", "P", "Al", "Al", "Al", "Al", "Al", "Al", "P", "P", "P", "P", "P", "P", "Al", "Al", "Al", "Al", "Al", "Al", "P", "P", "P", "P", "P", "P", "Al", "Al", "Al", "Al", "Al", "Al", "P", "P", "P", "P", "P", "P", "Al", "Al", "Al", "Al", "Al", "Al", "P", "P", "P", "P", "P", "P", "Er", "P", "Er", "Er", "Er", "Er", "As", "Er", "As", "As", "As", "Er", "Er", "Er", "Er", "Er", "As", "As", "As", "As", "Er", "Er", "Er", "Er", "As", "As", "As", "As", "Er", "Er", "Er", "Er", "As", "As", "As", "As"], "cartesian_positions_angstrom": [[3.869, 2.623, -14.898], [0.001, 2.621, -14.889], [0.002, 5.503, -14.737], [3.871, 5.489, -14.729], [3.868, 11.321, -14.685], [-0.001, 11.33, -14.687], [3.868, 8.403, -14.67], [0.002, 8.405, -14.666], [1.926, 2.533, -12.77], [5.814, 2.536, -12.77], [1.927, 5.583, -12.749], [5.814, 5.584, -12.748], [5.798, 11.14, -12.678], [1.939, 11.139, -12.678], [5.853, 8.351, -12.537], [1.885, 8.35, -12.534], [3.87, 3.133, -11.457], [0.0, 3.104, -11.401], [7.739, 5.317, -10.532], [3.87, 5.367, -10.484], [3.87, 8.189, -10.68], [0.0, 11.03, -10.458], [3.866, 11.158, -10.545], [0.001, 1.514, -9.731], [3.871, 1.584, -9.723], [5.856, 5.686, -9.086], [1.884, 5.686, -9.086], [5.859, 10.032, -9.246], [1.879, 10.03, -9.246], [1.926, 1.869, -8.472], [5.815, 1.87, -8.472], [5.796, 7.804, -7.874], [1.942, 7.802, -7.874], [5.805, 3.959, -7.459], [1.934, 3.958, -7.459], [1.938, 11.459, -7.356], [5.799, 11.46, -7.356], [3.869, -0.032, -6.072], [3.869, 3.893, -6.111], [3.869, 7.757, -6.317], [-0.0, -0.029, -6.076], [0.0, 3.893, -6.108], [0.0, 7.757, -6.326], [3.869, 1.935, -4.788], [3.869, 5.804, -4.788], [3.869, 9.673, -4.788], [0.0, 1.935, -4.788], [0.0, 5.804, -4.788], [0.0, 9.673, -4.788], [5.804, 9.673, -3.42], [5.804, 1.935, -3.42], [5.804, 5.804, -3.42], [1.935, 9.673, -3.42], [1.935, 1.935, -3.42], [1.935, 5.804, -3.42], [5.804, 11.608, -2.052], [5.804, 3.869, -2.052], [5.804, 7.738, -2.052], [1.935, 11.608, -2.052], [1.935, 3.869, -2.052], [1.935, 7.738, -2.052], [0.0, 7.738, -0.684], [0.0, 0.0, -0.684], [0.0, 3.869, -0.684], [3.869, 7.738, -0.684], [3.869, 0.0, -0.684], [3.869, 3.869, -0.684], [0.0, 9.673, 0.684], [0.0, 1.935, 0.684], [0.0, 5.804, 0.684], [3.869, 9.673, 0.684], [3.869, 1.935, 0.684], [3.869, 5.804, 0.684], [1.935, 5.804, 2.052], [1.935, 9.673, 2.052], [1.935, 1.935, 2.052], [5.804, 5.804, 2.052], [5.804, 9.673, 2.052], [5.804, 1.935, 2.052], [1.935, 7.738, 3.42], [1.935, 11.608, 3.42], [1.935, 3.869, 3.42], [5.804, 7.738, 3.42], [5.804, 11.608, 3.42], [5.804, 3.869, 3.42], [3.869, 3.869, 4.788], [3.869, 7.738, 4.788], [3.869, 0.0, 4.788], [7.738, 3.869, 4.788], [7.738, 7.738, 4.788], [7.738, 0.0, 4.788], [3.853, 5.794, 6.149], [3.891, 9.691, 6.162], [3.849, 1.909, 6.183], [7.724, 5.795, 6.143], [7.755, 9.69, 6.151], [7.734, 1.928, 6.163], [5.79, 5.817, 7.515], [1.912, 5.809, 7.518], [1.951, 9.713, 7.546], [5.802, 1.81, 7.559], [1.906, 1.844, 7.584], [5.835, 9.773, 7.565], [5.771, 3.817, 8.839], [5.791, 7.773, 8.813], [1.921, 3.825, 8.873], [1.903, 7.754, 8.836], [6.126, 0.012, 9.028], [1.892, 11.568, 9.068], [4.047, 11.543, 9.948], [3.861, 4.032, 10.195], [7.701, 3.906, 10.173], [3.856, 7.816, 10.155], [7.699, 7.757, 10.196], [1.679, 10.746, 11.434], [7.728, 5.829, 11.477], [3.835, 9.745, 11.547], [3.87, 5.96, 11.59], [3.911, 2.059, 11.765], [7.634, 2.198, 12.006], [7.689, 9.289, 11.963], [5.955, 11.327, 12.548], [1.912, 1.322, 12.672], [1.902, 4.443, 12.772], [5.849, 4.466, 12.816], [0.045, 8.051, 14.53], [3.903, 7.973, 14.5], [3.954, 10.847, 14.645], [3.833, 1.992, 14.866], [3.876, 4.892, 14.771], [0.039, 4.992, 14.796], [0.034, 10.936, 14.726], [0.092, 2.077, 14.928], [1.971, 4.991, 16.803], [1.988, 10.808, 16.727], [5.825, 4.98, 16.789], [5.842, 10.834, 16.741], [5.825, 2.109, 16.817], [5.821, 7.906, 16.528], [1.985, 2.092, 16.874], [1.992, 7.919, 16.534], [0.027, 2.099, 18.911], [0.034, 7.911, 18.712], [3.916, 2.098, 18.915], [3.908, 7.916, 18.721], [3.908, 10.798, 18.815], [3.903, 5.017, 18.853], [0.045, 10.793, 18.808], [0.03, 5.013, 18.849], [5.846, 10.817, 20.849], [5.841, 4.99, 20.896], [1.972, 10.821, 20.852], [1.965, 4.989, 20.893], [1.97, 7.901, 20.768], [1.972, 2.099, 20.947], [5.842, 7.902, 20.77], [5.839, 2.1, 20.954]]}}, {"contact_face": "(110)", "contact_strains_percent": [1.0, -4.7], "area_angstrom2": 89.8, "formula": "Al54As21Er28P60", "electron_barrier_eV": 0.78, "hole_barrier_eV": 1.47, "interface_energy_J_per_m2": 1.12, "k_mesh": [6, 2, 1], "largest_force_eV_per_angstrom": 0.082, "relaxation_settled": true, "thickest_mixed_layer_angstrom": 2.1, "contact_atoms": 49, "contact_atoms_over_3.6_angstrom_from_the_semiconductors": 29, "structure_from_the_learned_potential": {"lattice_angstrom": [[3.869, 3.869, 0.0], [-11.608, 11.608, 0.0], [-1.826, -0.467, 39.493]], "species": ["As", "As", "Er", "As", "As", "Er", "Er", "Er", "Er", "P", "Er", "Er", "Er", "P", "As", "P", "P", "P", "P", "Er", "Al", "Al", "Al", "Al", "Al", "Al", "P", "P", "P", "P", "P", "P", "Al", "Al", "Al", "Al", "Al", "Al", "P", "P", "P", "P", "P", "P", "Al", "Al", "Al", "Al", "Al", "Al", "P", "P", "P", "P", "P", "P", "Al", "Al", "Al", "Al", "Al", "Al", "P", "P", "P", "P", "P", "P", "Al", "Al", "Al", "Al", "Al", "Al", "P", "P", "P", "P", "P", "P", "Al", "Al", "Al", "Al", "Al", "Al", "P", "P", "P", "P", "P", "P", "Al", "Al", "Al", "Al", "Al", "Al", "P", "P", "P", "P", "P", "P", "Al", "Al", "Al", "Al", "Al", "Al", "P", "P", "P", "P", "P", "P", "Al", "Al", "Al", "Al", "Al", "Al", "P", "P", "P", "P", "P", "P", "Er", "Er", "Er", "Er", "Er", "Er", "As", "Er", "As", "As", "As", "Er", "As", "Er", "As", "Er", "As", "Er", "As", "Er", "As", "Er", "As", "Er", "As", "Er", "As", "Er", "As", "Er", "As", "Er", "As", "Er", "As"], "cartesian_positions_angstrom": [[-4.963, 9.134, -16.613], [-1.954, 6.272, -16.622], [-3.911, 4.365, -16.639], [0.918, 3.321, -16.455], [-7.816, 11.97, -16.447], [-6.936, 7.23, -16.513], [-1.026, 1.401, -16.352], [-9.764, 10.045, -16.257], [-3.373, 7.724, -14.698], [-2.628, 3.035, -14.628], [-9.196, 13.46, -14.412], [-6.384, 10.384, -14.451], [-0.572, 4.849, -14.441], [-4.554, 12.361, -14.264], [-5.517, 5.968, -14.284], [-11.096, 11.551, -14.16], [-5.436, 7.939, -12.909], [-2.066, 6.412, -12.758], [1.44, 3.794, -12.669], [-3.946, 4.358, -12.406], [-1.889, 2.196, -12.535], [-7.612, 7.888, -11.978], [-7.758, 11.671, -11.945], [3.678, 3.8, -11.792], [-3.653, 7.597, -11.371], [-0.351, 3.854, -11.176], [-7.757, 9.732, -10.463], [-3.821, 9.795, -10.452], [-7.724, 13.503, -10.374], [0.03, 5.962, -10.233], [-0.012, 1.741, -10.174], [-3.911, 5.751, -10.033], [-5.801, 9.704, -9.048], [-9.646, 9.664, -8.985], [-9.626, 13.481, -8.904], [-5.876, 5.881, -8.835], [-1.904, 5.864, -8.828], [1.901, 5.725, -8.812], [-5.799, 11.603, -7.609], [-9.639, 11.554, -7.549], [-5.833, 7.838, -7.549], [-1.902, 3.863, -7.52], [1.932, 3.786, -7.494], [-1.972, 7.797, -7.478], [-3.888, 11.62, -6.174], [-7.712, 11.6, -6.172], [-3.863, 3.881, -6.16], [-3.904, 7.745, -6.146], [0.022, -0.008, -6.161], [0.001, 3.857, -6.133], [-7.738, 9.673, -4.788], [-7.738, 13.542, -4.788], [-3.869, 5.804, -4.788], [-3.869, 9.673, -4.788], [0.0, 1.935, -4.788], [0.0, 5.804, -4.788], [-1.935, 9.673, -3.42], [-5.804, 9.673, -3.42], [1.935, 5.804, -3.42], [-1.935, 5.804, -3.42], [-5.804, 13.542, -3.42], [-9.673, 13.542, -3.42], [-5.804, 7.738, -2.052], [-5.804, 11.608, -2.052], [-1.935, 3.869, -2.052], [-1.935, 7.738, -2.052], [-9.673, 11.608, -2.052], [1.935, 3.869, -2.052], [-3.869, 3.869, -0.684], [-3.869, 7.738, -0.684], [0.0, 0.0, -0.684], [0.0, 3.869, -0.684], [-7.738, 7.738, -0.684], [-7.738, 11.608, -0.684], [-3.869, 5.804, 0.684], [-3.869, 9.673, 0.684], [0.0, 1.935, 0.684], [0.0, 5.804, 0.684], [-7.738, 9.673, 0.684], [-7.738, 13.542, 0.684], [1.935, 5.804, 2.052], [-1.935, 5.804, 2.052], [-5.804, 13.542, 2.052], [1.935, 1.935, 2.052], [-5.804, 5.804, 2.052], [-5.804, 9.673, 2.052], [-1.935, 3.869, 3.42], [-1.935, 7.738, 3.42], [-9.673, 11.608, 3.42], [1.935, 3.869, 3.42], [-5.804, 7.738, 3.42], [-5.804, 11.608, 3.42], [0.0, 0.0, 4.788], [0.0, 3.869, 4.788], [-7.738, 7.738, 4.788], [-7.738, 11.608, 4.788], [-3.869, 3.869, 4.788], [-3.869, 7.738, 4.788], [-0.003, 1.926, 6.158], [-0.013, 5.806, 6.162], [-7.736, 9.681, 6.159], [-7.739, 13.542, 6.186], [-3.87, 5.804, 6.146], [-3.859, 9.67, 6.163], [-1.94, 1.978, 7.516], [-5.8, 9.629, 7.522], [-1.955, 5.738, 7.524], [-5.784, 5.869, 7.524], [-9.658, 9.74, 7.552], [-9.69, 13.473, 7.551], [-1.93, 7.737, 8.771], [-5.709, 11.602, 8.805], [1.832, 3.875, 8.8], [-1.943, 3.851, 8.992], [-5.803, 7.753, 8.994], [-9.677, 11.607, 9.036], [-3.724, 7.772, 10.219], [3.611, 3.925, 10.252], [-7.488, 11.556, 10.256], [-0.141, 7.706, 10.233], [-3.954, 11.698, 10.353], [0.077, 3.773, 10.342], [-3.859, 5.807, 11.442], [-0.107, 1.907, 11.7], [-7.643, 9.703, 11.706], [-7.757, 13.551, 11.74], [-3.793, 9.591, 11.982], [-0.083, 5.891, 12.008], [-9.68, 11.606, 12.201], [-5.642, 7.539, 12.603], [-2.083, 4.05, 12.623], [1.019, 4.883, 14.642], [-1.902, 7.698, 14.423], [-4.838, 10.541, 14.647], [-3.838, 5.764, 14.644], [-7.725, 13.522, 14.742], [-0.91, 2.947, 14.881], [-6.778, 8.608, 14.882], [-9.658, 11.585, 14.908], [-5.248, 7.153, 16.736], [-0.469, 6.298, 16.637], [-8.196, 10.095, 16.795], [-3.334, 9.107, 16.624], [0.49, 1.465, 16.806], [-6.275, 12.041, 16.695], [-2.424, 4.382, 16.756], [2.437, 3.389, 16.708], [-4.826, 10.601, 18.802], [-3.824, 5.765, 18.864], [-7.736, 13.523, 18.876], [-6.752, 8.658, 18.834], [1.006, 4.812, 18.852], [-9.667, 11.586, 18.879], [-1.898, 7.707, 18.77], [-0.931, 2.88, 18.878], [-8.232, 10.126, 20.895], [-3.38, 9.184, 20.856], [0.517, 1.404, 20.973], [-6.309, 12.072, 20.938], [-2.344, 4.307, 20.905], [2.45, 3.34, 21.015], [-5.3, 7.236, 20.844], [-0.423, 6.255, 20.914]]}, "structure_relaxed_in_r2scan": {"lattice_angstrom": [[3.869, 3.869, 0.0], [-11.608, 11.608, 0.0], [-1.792, -0.522, 39.174]], "species": ["As", "As", "Er", "As", "As", "Er", "Er", "Er", "Er", "P", "Er", "Er", "Er", "P", "As", "P", "P", "P", "P", "Er", "Al", "Al", "Al", "Al", "Al", "Al", "P", "P", "P", "P", "P", "P", "Al", "Al", "Al", "Al", "Al", "Al", "P", "P", "P", "P", "P", "P", "Al", "Al", "Al", "Al", "Al", "Al", "P", "P", "P", "P", "P", "P", "Al", "Al", "Al", "Al", "Al", "Al", "P", "P", "P", "P", "P", "P", "Al", "Al", "Al", "Al", "Al", "Al", "P", "P", "P", "P", "P", "P", "Al", "Al", "Al", "Al", "Al", "Al", "P", "P", "P", "P", "P", "P", "Al", "Al", "Al", "Al", "Al", "Al", "P", "P", "P", "P", "P", "P", "Al", "Al", "Al", "Al", "Al", "Al", "P", "P", "P", "P", "P", "P", "Al", "Al", "Al", "Al", "Al", "Al", "P", "P", "P", "P", "P", "P", "Er", "Er", "Er", "Er", "Er", "Er", "As", "Er", "As", "As", "As", "Er", "As", "Er", "As", "Er", "As", "Er", "As", "Er", "As", "Er", "As", "Er", "As", "Er", "As", "Er", "As", "Er", "As", "Er", "As", "Er", "As"], "cartesian_positions_angstrom": [[-5.003, 9.209, -16.505], [-2.011, 6.355, -16.504], [-3.958, 4.442, -16.531], [0.874, 3.396, -16.329], [-7.854, 12.039, -16.318], [-6.973, 7.301, -16.462], [-1.056, 1.462, -16.28], [-9.8, 10.113, -16.221], [-3.428, 7.817, -14.614], [-2.648, 3.078, -14.534], [-9.233, 13.524, -14.344], [-6.415, 10.459, -14.388], [-0.633, 4.933, -14.39], [-4.551, 12.398, -14.278], [-5.51, 6.03, -14.315], [-11.125, 11.617, -14.154], [-5.51, 7.958, -12.872], [-2.078, 6.515, -12.68], [1.424, 3.85, -12.645], [-3.983, 4.476, -12.449], [-1.996, 2.261, -12.408], [-7.707, 7.916, -11.976], [-7.664, 11.659, -11.822], [3.66, 3.833, -11.794], [-3.71, 7.632, -11.343], [-0.33, 3.816, -11.143], [-7.768, 9.721, -10.404], [-3.849, 9.82, -10.426], [-7.711, 13.543, -10.364], [0.043, 5.954, -10.259], [0.022, 1.717, -10.136], [-3.928, 5.745, -10.037], [-5.808, 9.696, -9.02], [-9.654, 9.672, -8.951], [-9.599, 13.484, -8.885], [-5.893, 5.87, -8.837], [-1.903, 5.864, -8.862], [1.904, 5.717, -8.82], [-5.807, 11.6, -7.59], [-9.632, 11.564, -7.525], [-5.831, 7.824, -7.538], [-1.896, 3.868, -7.534], [1.937, 3.792, -7.484], [-1.97, 7.782, -7.486], [-3.889, 11.62, -6.173], [-7.711, 11.598, -6.161], [-3.859, 3.881, -6.172], [-3.899, 7.74, -6.149], [0.024, -0.006, -6.157], [-0.001, 3.858, -6.138], [-7.738, 9.673, -4.788], [-7.738, 13.542, -4.788], [-3.869, 5.804, -4.788], [-3.869, 9.673, -4.788], [0.0, 1.935, -4.788], [0.0, 5.804, -4.788], [-1.935, 9.673, -3.42], [-5.804, 9.673, -3.42], [1.935, 5.804, -3.42], [-1.935, 5.804, -3.42], [-5.804, 13.542, -3.42], [-9.673, 13.542, -3.42], [-5.804, 7.738, -2.052], [-5.804, 11.608, -2.052], [-1.935, 3.869, -2.052], [-1.935, 7.738, -2.052], [-9.673, 11.608, -2.052], [1.935, 3.869, -2.052], [-3.869, 3.869, -0.684], [-3.869, 7.738, -0.684], [0.0, 0.0, -0.684], [0.0, 3.869, -0.684], [-7.738, 7.738, -0.684], [-7.738, 11.608, -0.684], [-3.869, 5.804, 0.684], [-3.869, 9.673, 0.684], [0.0, 1.935, 0.684], [0.0, 5.804, 0.684], [-7.738, 9.673, 0.684], [-7.738, 13.542, 0.684], [1.935, 5.804, 2.052], [-1.935, 5.804, 2.052], [-5.804, 13.542, 2.052], [1.935, 1.935, 2.052], [-5.804, 5.804, 2.052], [-5.804, 9.673, 2.052], [-1.935, 3.869, 3.42], [-1.935, 7.738, 3.42], [-9.673, 11.608, 3.42], [1.935, 3.869, 3.42], [-5.804, 7.738, 3.42], [-5.804, 11.608, 3.42], [0.0, 0.0, 4.788], [0.0, 3.869, 4.788], [-7.738, 7.738, 4.788], [-7.738, 11.608, 4.788], [-3.869, 3.869, 4.788], [-3.869, 7.738, 4.788], [-0.012, 1.925, 6.154], [-0.02, 5.802, 6.163], [-7.727, 9.681, 6.15], [-7.739, 13.542, 6.185], [-3.867, 5.804, 6.135], [-3.851, 9.672, 6.162], [-1.946, 1.98, 7.518], [-5.796, 9.627, 7.518], [-1.968, 5.729, 7.529], [-5.768, 5.878, 7.524], [-9.645, 9.741, 7.539], [-9.701, 13.469, 7.541], [-1.929, 7.739, 8.738], [-5.69, 11.61, 8.777], [1.818, 3.866, 8.777], [-1.962, 3.843, 8.996], [-5.784, 7.76, 8.992], [-9.676, 11.603, 9.016], [-3.696, 7.797, 10.202], [3.588, 3.91, 10.225], [-7.46, 11.559, 10.222], [-0.176, 7.694, 10.224], [-3.944, 11.722, 10.318], [0.063, 3.719, 10.303], [-3.858, 5.816, 11.356], [-0.122, 1.88, 11.667], [-7.62, 9.716, 11.66], [-7.741, 13.54, 11.738], [-3.761, 9.577, 12.01], [-0.117, 5.938, 12.061], [-9.671, 11.6, 12.066], [-5.638, 7.544, 12.517], [-2.09, 4.079, 12.538], [0.986, 4.937, 14.635], [-1.898, 7.709, 14.445], [-4.819, 10.524, 14.628], [-3.84, 5.781, 14.502], [-7.739, 13.538, 14.672], [-0.888, 2.952, 14.725], [-6.813, 8.639, 14.724], [-9.675, 11.605, 14.753], [-5.27, 7.173, 16.59], [-0.469, 6.327, 16.577], [-8.217, 10.114, 16.654], [-3.341, 9.111, 16.551], [0.492, 1.484, 16.673], [-6.29, 12.055, 16.6], [-2.409, 4.395, 16.615], [2.432, 3.414, 16.62], [-4.833, 10.617, 18.654], [-3.829, 5.781, 18.689], [-7.747, 13.542, 18.721], [-6.759, 8.674, 18.664], [1.001, 4.833, 18.719], [-9.681, 11.607, 18.718], [-1.9, 7.72, 18.66], [-0.937, 2.9, 18.726], [-8.234, 10.14, 20.695], [-3.376, 9.197, 20.675], [0.506, 1.423, 20.785], [-6.312, 12.089, 20.724], [-2.356, 4.33, 20.715], [2.44, 3.355, 20.828], [-5.302, 7.257, 20.643], [-0.426, 6.272, 20.746]]}}, {"contact_face": "(100)", "contact_strains_percent": [6.5, 6.5], "area_angstrom2": 74.9, "formula": "Al40As16Er20P45", "electron_barrier_eV": 0.59, "hole_barrier_eV": 1.67, "interface_energy_J_per_m2": 1.38, "rough_electron_barriers_at_the_semiconductors_upper_and_lower_faces_from_the_field_in_its_middle_eV": [0.35, 0.82], "k_mesh": [4, 4, 1], "largest_force_eV_per_angstrom": 0.054, "relaxation_settled": true, "thickest_mixed_layer_angstrom": 0.0, "contact_atoms": 36, "contact_atoms_over_3.6_angstrom_from_the_semiconductors": 25, "structure_from_the_learned_potential": {"lattice_angstrom": [[3.869, 7.738, 0.0], [-7.738, 3.869, 0.0], [1.995, -2.455, 36.798]], "species": ["As", "Er", "Er", "As", "As", "As", "Er", "Er", "As", "As", "Er", "Er", "Er", "As", "Er", "As", "P", "P", "P", "P", "P", "Er", "Al", "Al", "Al", "Al", "Al", "P", "P", "P", "P", "P", "Al", "Al", "Al", "Al", "Al", "P", "P", "P", "P", "P", "Al", "Al", "Al", "Al", "Al", "P", "P", "P", "P", "P", "Al", "Al", "Al", "Al", "Al", "P", "P", "P", "P", "P", "Al", "Al", "Al", "Al", "Al", "P", "P", "P", "P", "P", "Al", "Al", "Al", "Al", "Al", "P", "P", "P", "P", "P", "Al", "Al", "Al", "Al", "Al", "P", "P", "P", "P", "P", "Al", "Al", "Al", "Al", "Al", "P", "P", "P", "P", "P", "Er", "Er", "Er", "As", "As", "Er", "Er", "As", "As", "Er", "Er", "Er", "Er", "Er", "Er", "As", "As", "As", "As"], "cartesian_positions_angstrom": [[-1.046, 10.143, -15.807], [-1.977, 3.424, -15.794], [-5.877, 5.333, -15.788], [-2.977, 6.371, -15.728], [2.839, 8.228, -15.742], [0.917, 4.405, -15.732], [-3.961, 9.25, -15.724], [-0.048, 7.276, -15.722], [-2.006, 3.408, -13.037], [-5.857, 5.23, -13.021], [-4.795, 2.454, -12.984], [-3.086, 6.091, -12.864], [-0.874, 0.623, -12.854], [-0.01, 7.356, -12.862], [0.746, 4.248, -12.81], [-3.939, 9.038, -12.624], [-4.057, 10.269, -10.547], [-3.863, 5.084, -10.201], [0.073, 2.632, -10.205], [-3.937, 2.745, -10.2], [0.01, 4.889, -10.085], [0.022, 7.629, -10.1], [-2.134, 9.96, -9.05], [2.08, 5.591, -8.964], [-1.874, 2.208, -8.9], [-5.767, 5.794, -8.896], [-2.032, 5.498, -8.802], [-1.903, 7.758, -7.817], [1.869, 7.754, -7.753], [-5.637, 7.684, -7.466], [-5.93, 3.915, -7.456], [-1.932, 3.822, -7.242], [-0.012, 7.752, -6.221], [-3.965, 3.863, -6.09], [-3.745, 7.733, -6.145], [-0.105, 0.011, -6.147], [0.112, 3.866, -6.101], [0.0, 9.673, -4.788], [-3.869, 5.804, -4.788], [-3.869, 9.673, -4.788], [0.0, 1.935, -4.788], [0.0, 5.804, -4.788], [1.935, 5.804, -3.42], [-1.935, 1.935, -3.42], [-1.935, 5.804, -3.42], [-1.935, 9.673, -3.42], [-5.804, 5.804, -3.42], [1.935, 7.738, -2.052], [-1.935, 3.869, -2.052], [-1.935, 7.738, -2.052], [-5.804, 3.869, -2.052], [1.935, 3.869, -2.052], [-3.869, 7.738, -0.684], [0.0, 0.0, -0.684], [0.0, 3.869, -0.684], [0.0, 7.738, -0.684], [-3.869, 3.869, -0.684], [-3.869, 9.673, 0.684], [0.0, 1.935, 0.684], [0.0, 5.804, 0.684], [-3.869, 1.935, 0.684], [-3.869, 5.804, 0.684], [-1.935, 5.804, 2.052], [-1.935, 9.673, 2.052], [-5.804, 5.804, 2.052], [1.935, 5.804, 2.052], [-1.935, 1.935, 2.052], [-1.935, 7.738, 3.42], [-5.804, 3.869, 3.42], [1.935, 3.869, 3.42], [1.935, 7.738, 3.42], [-1.935, 3.869, 3.42], [0.0, 3.869, 4.788], [0.0, 7.738, 4.788], [-3.869, 3.869, 4.788], [-3.869, 7.738, 4.788], [0.0, 0.0, 4.788], [-0.001, 5.804, 6.174], [-3.878, 1.936, 6.16], [-3.841, 5.798, 6.161], [-3.898, 9.679, 6.161], [0.008, 1.932, 6.16], [-1.96, 9.655, 7.504], [-5.78, 5.819, 7.503], [-1.935, 1.933, 7.513], [1.919, 5.802, 7.561], [-1.92, 5.803, 7.56], [-5.805, 3.868, 8.85], [1.806, 7.767, 8.923], [-1.812, 3.837, 8.922], [-5.675, 7.716, 8.921], [-2.068, 7.757, 8.922], [3.817, 7.686, 10.139], [-3.818, 3.918, 10.143], [0.21, 3.858, 10.272], [-0.215, 7.743, 10.274], [-3.871, 7.736, 10.51], [-0.004, 5.801, 11.698], [-3.902, 9.812, 11.72], [-3.845, 5.661, 11.724], [-0.015, 1.824, 11.792], [-3.865, 2.046, 11.792], [1.782, 7.688, 12.502], [-1.786, 3.918, 12.512], [-5.807, 3.869, 12.636], [-2.844, 9.743, 15.229], [-4.914, 5.736, 15.235], [-2.022, 6.789, 15.329], [1.989, 4.819, 15.317], [-1.062, 3.943, 15.282], [1.045, 7.674, 15.265], [0.009, 1.13, 15.456], [-3.899, 2.744, 15.458], [-4.86, 5.797, 18.183], [-0.994, 3.906, 18.201], [-2.894, 9.674, 18.18], [0.978, 7.692, 18.169], [-0.019, 0.99, 18.183], [-3.867, 2.883, 18.182], [1.936, 4.833, 18.127], [-1.958, 6.77, 18.147]]}, "structure_relaxed_in_r2scan": {"lattice_angstrom": [[3.869, 7.738, 0.0], [-7.738, 3.869, 0.0], [2.021, -2.372, 36.604]], "species": ["As", "Er", "Er", "As", "As", "As", "Er", "Er", "As", "As", "Er", "Er", "Er", "As", "Er", "As", "P", "P", "P", "P", "P", "Er", "Al", "Al", "Al", "Al", "Al", "P", "P", "P", "P", "P", "Al", "Al", "Al", "Al", "Al", "P", "P", "P", "P", "P", "Al", "Al", "Al", "Al", "Al", "P", "P", "P", "P", "P", "Al", "Al", "Al", "Al", "Al", "P", "P", "P", "P", "P", "Al", "Al", "Al", "Al", "Al", "P", "P", "P", "P", "P", "Al", "Al", "Al", "Al", "Al", "P", "P", "P", "P", "P", "Al", "Al", "Al", "Al", "Al", "P", "P", "P", "P", "P", "Al", "Al", "Al", "Al", "Al", "P", "P", "P", "P", "P", "Er", "Er", "Er", "As", "As", "Er", "Er", "As", "As", "Er", "Er", "Er", "Er", "Er", "Er", "As", "As", "As", "As"], "cartesian_positions_angstrom": [[-1.063, 10.043, -15.775], [-2.001, 3.299, -15.749], [-5.948, 5.286, -15.725], [-3.017, 6.296, -15.747], [2.833, 8.128, -15.69], [0.897, 4.291, -15.69], [-3.945, 9.149, -15.667], [-0.071, 7.171, -15.745], [-2.052, 3.296, -13.0], [-5.955, 5.141, -12.96], [-4.766, 2.445, -12.964], [-3.308, 5.886, -12.97], [-0.96, 0.51, -12.771], [0.082, 7.147, -13.012], [0.596, 4.196, -12.726], [-3.651, 8.951, -12.557], [-3.971, 10.176, -10.526], [-3.67, 6.014, -10.239], [0.02, 2.725, -10.183], [-3.979, 2.051, -10.301], [-0.038, 4.961, -10.05], [-1.34, 7.448, -10.703], [-2.018, 9.936, -8.986], [1.998, 5.703, -8.995], [-2.016, 2.018, -8.983], [-5.67, 6.007, -8.985], [-2.075, 5.558, -8.64], [-1.883, 7.781, -7.631], [1.944, 7.731, -7.679], [-5.698, 7.788, -7.452], [-5.854, 4.037, -7.562], [-1.98, 3.708, -7.323], [0.033, 7.755, -6.22], [-3.965, 3.866, -6.117], [-3.773, 7.738, -6.156], [-0.044, 0.015, -6.199], [0.063, 3.867, -6.134], [0.0, 9.673, -4.788], [-3.869, 5.804, -4.788], [-3.869, 9.673, -4.788], [0.0, 1.935, -4.788], [0.0, 5.804, -4.788], [1.935, 5.804, -3.42], [-1.935, 1.935, -3.42], [-1.935, 5.804, -3.42], [-1.935, 9.673, -3.42], [-5.804, 5.804, -3.42], [1.935, 7.738, -2.052], [-1.935, 3.869, -2.052], [-1.935, 7.738, -2.052], [-5.804, 3.869, -2.052], [1.935, 3.869, -2.052], [-3.869, 7.738, -0.684], [0.0, 0.0, -0.684], [0.0, 3.869, -0.684], [0.0, 7.738, -0.684], [-3.869, 3.869, -0.684], [-3.869, 9.673, 0.684], [0.0, 1.935, 0.684], [0.0, 5.804, 0.684], [-3.869, 1.935, 0.684], [-3.869, 5.804, 0.684], [-1.935, 5.804, 2.052], [-1.935, 9.673, 2.052], [-5.804, 5.804, 2.052], [1.935, 5.804, 2.052], [-1.935, 1.935, 2.052], [-1.935, 7.738, 3.42], [-5.804, 3.869, 3.42], [1.935, 3.869, 3.42], [1.935, 7.738, 3.42], [-1.935, 3.869, 3.42], [0.0, 3.869, 4.788], [0.0, 7.738, 4.788], [-3.869, 3.869, 4.788], [-3.869, 7.738, 4.788], [0.0, 0.0, 4.788], [-0.001, 5.804, 6.18], [-3.877, 1.936, 6.164], [-3.838, 5.798, 6.165], [-3.904, 9.678, 6.165], [0.004, 1.932, 6.164], [-1.963, 9.658, 7.508], [-5.78, 5.816, 7.508], [-1.936, 1.934, 7.529], [1.916, 5.806, 7.577], [-1.919, 5.799, 7.576], [-5.809, 3.868, 8.842], [1.811, 7.769, 8.934], [-1.815, 3.836, 8.932], [-5.681, 7.714, 8.925], [-2.065, 7.76, 8.924], [3.829, 7.703, 10.153], [-3.836, 3.904, 10.147], [0.205, 3.866, 10.285], [-0.212, 7.737, 10.282], [-3.873, 7.736, 10.509], [-0.002, 5.801, 11.706], [-3.905, 9.823, 11.71], [-3.846, 5.648, 11.705], [-0.026, 1.809, 11.798], [-3.847, 2.059, 11.784], [1.791, 7.69, 12.464], [-1.802, 3.923, 12.469], [-5.806, 3.861, 12.651], [-2.819, 9.733, 15.151], [-4.905, 5.711, 15.15], [-2.018, 6.76, 15.278], [2.043, 4.837, 15.216], [-1.06, 3.913, 15.18], [1.062, 7.687, 15.172], [0.019, 1.141, 15.372], [-3.89, 2.733, 15.388], [-4.853, 5.79, 18.081], [-0.994, 3.886, 18.07], [-2.883, 9.657, 18.074], [0.994, 7.702, 18.063], [-0.014, 0.984, 18.069], [-3.848, 2.862, 18.075], [1.959, 4.813, 17.958], [-1.95, 6.77, 18.036]]}}, {"contact_face": "(100)", "contact_strains_percent": [-4.7, -4.7], "area_angstrom2": 59.9, "formula": "Al34As16Er21P36", "electron_barrier_eV": 0.2, "hole_barrier_eV": 2.06, "interface_energy_J_per_m2": 0.63, "k_mesh": [4, 4, 1], "largest_force_eV_per_angstrom": 0.105, "relaxation_settled": true, "thickest_mixed_layer_angstrom": 0.4, "contact_atoms": 37, "contact_atoms_over_3.6_angstrom_from_the_semiconductors": 21, "structure_from_the_learned_potential": {"lattice_angstrom": [[7.738, 0.0, 0.0], [0.0, 7.738, 0.0], [-1.957, 1.916, 37.494]], "species": ["Er", "As", "As", "Er", "Er", "Er", "As", "As", "Er", "Er", "As", "Er", "Er", "As", "As", "As", "Al", "Er", "Al", "P", "P", "P", "P", "Al", "Al", "Al", "Al", "P", "P", "P", "P", "Al", "Al", "Al", "Al", "P", "P", "P", "P", "Al", "Al", "Al", "Al", "P", "P", "P", "P", "Al", "Al", "Al", "Al", "P", "P", "P", "P", "Al", "Al", "Al", "Al", "P", "P", "P", "P", "Al", "Al", "Al", "Al", "P", "P", "P", "P", "Al", "Al", "Al", "Al", "P", "P", "P", "P", "Al", "Al", "Al", "Al", "P", "P", "P", "P", "Er", "Er", "Er", "Er", "Er", "Er", "Er", "Er", "As", "As", "As", "As", "Er", "Er", "Er", "Er", "As", "As", "As", "As"], "cartesian_positions_angstrom": [[5.788, 7.745, -16.556], [0.012, 1.929, -16.526], [0.012, 5.825, -16.526], [1.973, 7.745, -16.533], [5.82, 3.876, -16.5], [1.934, 3.876, -16.477], [3.874, 1.962, -16.36], [3.874, 5.792, -16.362], [7.752, 1.883, -13.737], [7.751, 5.866, -13.737], [5.765, 7.744, -13.655], [3.871, 2.003, -13.416], [3.871, 5.746, -13.418], [1.848, 3.875, -13.249], [5.899, 3.875, -13.253], [1.968, 7.744, -13.296], [7.716, 3.871, -11.436], [5.824, 7.738, -10.93], [2.641, 7.743, -10.917], [3.884, 2.005, -10.414], [3.878, 5.74, -10.415], [0.014, 1.864, -10.3], [0.01, 5.874, -10.296], [1.979, 5.792, -8.911], [1.982, 1.951, -8.912], [5.775, 2.052, -8.839], [5.77, 5.687, -8.839], [5.812, 7.739, -7.592], [1.957, 0.002, -7.556], [1.933, 3.87, -7.544], [5.781, 3.869, -7.426], [3.815, 3.87, -6.103], [3.873, 0.001, -6.153], [0.034, 3.87, -6.114], [0.019, 0.001, -6.164], [3.869, 5.804, -4.788], [3.869, 1.935, -4.788], [0.0, 5.804, -4.788], [0.0, 1.935, -4.788], [5.804, 1.935, -3.42], [5.804, 5.804, -3.42], [1.935, 1.935, -3.42], [1.935, 5.804, -3.42], [5.804, 3.869, -2.052], [5.804, 0.0, -2.052], [1.935, 3.869, -2.052], [1.935, 0.0, -2.052], [0.0, 0.0, -0.684], [0.0, 3.869, -0.684], [3.869, 0.0, -0.684], [3.869, 3.869, -0.684], [0.0, 1.935, 0.684], [0.0, 5.804, 0.684], [3.869, 1.935, 0.684], [3.869, 5.804, 0.684], [1.935, 5.804, 2.052], [1.935, 1.935, 2.052], [5.804, 5.804, 2.052], [5.804, 1.935, 2.052], [1.935, 0.0, 3.42], [1.935, 3.869, 3.42], [5.804, 0.0, 3.42], [5.804, 3.869, 3.42], [3.869, 3.869, 4.788], [3.869, 0.0, 4.788], [7.738, 3.869, 4.788], [7.738, 0.0, 4.788], [3.878, 5.803, 6.191], [3.864, 1.934, 6.151], [7.746, 5.803, 6.19], [7.732, 1.934, 6.151], [5.797, 1.934, 7.475], [1.928, 1.934, 7.47], [1.947, 5.806, 7.619], [5.817, 5.806, 7.621], [5.787, 3.737, 8.945], [1.918, 3.736, 8.94], [1.92, 0.135, 8.942], [5.788, 0.133, 8.947], [3.852, 7.007, 9.789], [7.726, 7.007, 9.788], [3.85, 4.605, 9.789], [7.723, 4.605, 9.788], [3.845, 5.799, 11.962], [7.716, 5.799, 11.96], [7.719, 1.928, 12.174], [3.847, 1.928, 12.168], [5.784, 0.062, 12.264], [1.914, 0.06, 12.278], [5.784, 3.794, 12.257], [1.914, 3.796, 12.271], [7.723, 1.927, 15.082], [3.851, 1.927, 15.076], [7.723, 5.796, 15.129], [3.851, 5.796, 15.124], [5.786, 7.723, 15.108], [1.917, 7.723, 15.132], [1.916, 3.87, 15.129], [5.786, 3.87, 15.105], [1.919, 3.863, 18.087], [1.919, 7.725, 18.088], [5.789, 3.857, 18.034], [5.789, 7.731, 18.035], [7.722, 5.795, 18.072], [7.728, 1.926, 18.065], [3.853, 5.795, 18.072], [3.847, 1.926, 18.038]]}, "structure_relaxed_in_r2scan": {"lattice_angstrom": [[7.738, 0.0, 0.0], [0.0, 7.738, 0.0], [-1.977, 1.92, 37.287]], "species": ["Er", "As", "As", "Er", "Er", "Er", "As", "As", "Er", "Er", "As", "Er", "Er", "As", "As", "As", "Al", "Er", "Al", "P", "P", "P", "P", "Al", "Al", "Al", "Al", "P", "P", "P", "P", "Al", "Al", "Al", "Al", "P", "P", "P", "P", "Al", "Al", "Al", "Al", "P", "P", "P", "P", "Al", "Al", "Al", "Al", "P", "P", "P", "P", "Al", "Al", "Al", "Al", "P", "P", "P", "P", "Al", "Al", "Al", "Al", "P", "P", "P", "P", "Al", "Al", "Al", "Al", "P", "P", "P", "P", "Al", "Al", "Al", "Al", "P", "P", "P", "P", "Er", "Er", "Er", "Er", "Er", "Er", "Er", "Er", "As", "As", "As", "As", "Er", "Er", "Er", "Er", "As", "As", "As", "As"], "cartesian_positions_angstrom": [[5.815, 7.744, -16.461], [0.031, 1.934, -16.43], [0.032, 5.816, -16.43], [1.984, 7.745, -16.418], [5.833, 3.875, -16.375], [1.958, 3.875, -16.36], [3.893, 1.954, -16.331], [3.892, 5.796, -16.332], [7.754, 1.898, -13.649], [7.754, 5.85, -13.65], [5.792, 7.743, -13.62], [3.869, 1.973, -13.396], [3.869, 5.776, -13.398], [1.881, 3.874, -13.242], [5.86, 3.874, -13.29], [1.951, 7.743, -13.315], [7.569, 3.874, -11.364], [5.811, 7.741, -10.93], [2.622, 7.742, -10.904], [3.921, 2.0, -10.44], [3.92, 5.745, -10.441], [-0.004, 1.85, -10.328], [-0.002, 5.897, -10.326], [1.994, 5.838, -9.0], [1.992, 1.9, -9.002], [5.785, 2.081, -8.888], [5.784, 5.663, -8.888], [5.808, 7.741, -7.615], [1.949, 0.001, -7.55], [1.934, 3.869, -7.601], [5.782, 3.871, -7.421], [3.796, 3.869, -6.142], [3.87, 0.0, -6.189], [0.054, 3.869, -6.153], [0.013, -0.0, -6.195], [3.869, 5.804, -4.788], [3.869, 1.935, -4.788], [0.0, 5.804, -4.788], [0.0, 1.935, -4.788], [5.804, 1.935, -3.42], [5.804, 5.804, -3.42], [1.935, 1.935, -3.42], [1.935, 5.804, -3.42], [5.804, 3.869, -2.052], [5.804, 0.0, -2.052], [1.935, 3.869, -2.052], [1.935, 0.0, -2.052], [0.0, 0.0, -0.684], [0.0, 3.869, -0.684], [3.869, 0.0, -0.684], [3.869, 3.869, -0.684], [0.0, 1.935, 0.684], [0.0, 5.804, 0.684], [3.869, 1.935, 0.684], [3.869, 5.804, 0.684], [1.935, 5.804, 2.052], [1.935, 1.935, 2.052], [5.804, 5.804, 2.052], [5.804, 1.935, 2.052], [1.935, 0.0, 3.42], [1.935, 3.869, 3.42], [5.804, 0.0, 3.42], [5.804, 3.869, 3.42], [3.869, 3.869, 4.788], [3.869, 0.0, 4.788], [7.738, 3.869, 4.788], [7.738, 0.0, 4.788], [3.866, 5.804, 6.198], [3.868, 1.934, 6.15], [7.733, 5.804, 6.198], [7.735, 1.934, 6.15], [5.801, 1.934, 7.487], [1.932, 1.934, 7.482], [1.928, 5.804, 7.63], [5.798, 5.804, 7.634], [5.794, 3.749, 8.94], [1.926, 3.748, 8.934], [1.926, 0.12, 8.934], [5.795, 0.12, 8.94], [3.858, 7.02, 9.824], [7.732, 7.021, 9.821], [3.858, 4.588, 9.823], [7.732, 4.588, 9.82], [3.856, 5.798, 12.018], [7.726, 5.798, 12.012], [7.728, 1.929, 12.137], [3.854, 1.929, 12.131], [5.792, 0.07, 12.277], [1.922, 0.068, 12.29], [5.792, 3.789, 12.275], [1.923, 3.791, 12.288], [7.726, 1.928, 15.052], [3.854, 1.928, 15.044], [7.726, 5.797, 15.109], [3.855, 5.797, 15.099], [5.79, 7.723, 15.074], [1.92, 7.723, 15.09], [1.92, 3.87, 15.09], [5.79, 3.871, 15.074], [1.921, 3.864, 18.017], [1.921, 7.727, 18.017], [5.791, 3.86, 17.979], [5.791, 7.731, 17.979], [7.725, 5.796, 18.002], [7.729, 1.926, 17.986], [3.856, 5.796, 18.004], [3.853, 1.926, 17.949]]}}], "notes_on_the_results": {"known_limit": "Where our DFT code holds a lanthanide's 4f shell in the core, it uses pslibrary's PAW files with an added f projector. That projector was set by agreement with VASP, so a repeat in VASP isn't wholly independent. ", "notes": ["in cells 1, 2 and 3 the two interfaces together are rich in the semiconductor's anions, as the search could choose among a face's endings and add atoms; a real contact with fewer to draw on could have another barrier", "at electron barriers under 0.04 eV the Fermi level is inside r²SCAN's own conduction band, whose electrons may hold the barrier up", "in 1 of its 4 cells the two crystals have mixed, so the interface isn't abrupt: the barrier there is that of the mixed layer found, and not of the contact's own crystal and face, and the interface energy includes the heat of that reaction, as far as this thin cell and short search let it go", "the search could add or remove atoms at the chemical potentials given, as if from a reservoir, and the interface energy includes what that gained; had the two crystals been their only source, with pure elements left over, the same cells would give 2.38 J/m², or less if those elements reacted in turn"]}, "run_times": ["structure search with the learned potential PET-MAD, 5 runs (107 to 163 atoms): 540 to 669 s each on 16 vCPUs (AMD EPYC).", "r²SCAN relaxation in our DFT code, 4 runs (107 to 163 atoms): 125 to 312 s each on 16 vCPUs (AMD EPYC).", "r²SCAN single point in our DFT code (157 atoms): 472 s on 16 vCPUs (AMD EPYC).", "r²SCAN single point in our DFT code, 3 runs (107 to 163 atoms): 117 to 179 s each on 16 vCPUs (AMD EPYC, Intel Xeon)."]}